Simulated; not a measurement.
{"formula": "K4CeHo3O8", "space_group": "R-3m", "property": "effective masses", "method": {"name": "r²SCAN+U without spin–orbit coupling or phonons, as the bare bands' conductivity masses, averaged over each edge's carriers at 300 K", "program": "Our DFT code and BoltzTraP2 26.3.1"}, "notes": ["A carrier's mass is the harmonic mean over directions.", "The distance to the next band is the least at one k-point, among the states within 0.1 eV of the edge.", "A density-of-states mass is that of one band with both spins which would hold as many carriers.", "Real 4f levels, which are left out, can lie within the gap, and then take the place of a band edge.", "The moments are held in their order, which a real crystal may have lost at 300 K. Another order, even of nearly the same energy, can halve or double a heavy mass.", "Values are capped at 50 mₑ. A heavier mass is only rough, and the interpolation's noise can make it far too light.", "The calculated cell is nearly 4 copies of a smaller one. That folds the bands, so the next band can be the same one, brought from another wavevector.", "These masses can depend strongly on the U, and with the same U two codes differed by a quarter in one of our tests. Real carriers in such a crystal may hop as small polarons, which are left out.", "The remaining notes are on the crystal's structure and ground state.", "Ho is calculated as trivalent, with its 4f electrons held in the core, so their moment and levels are left out. Its PAW file is pslibrary's, regenerated with an added f projector that was set by agreement with VASP.", "In our tests on UO₂, CeO₂ and CeF₃, the gap in r²SCAN+U was about 1 to 3 eV too narrow (against the measured gaps in Chen and Kaltsoyannis, J. Phys. Chem. C 126, 11426, 2022; Lukens et al., Chemical Science, 2023; and Itoh et al., Journal of Luminescence, 2009).", "r²SCAN+U can choose the wrong magnetic order, or give one to a crystal that really has none."], "caution": "Some of these results are doubtful; see the notes after them.", "structure": {"cell": {"a": 6.975, "c": 18.583}, "sites": [["K", "3a", 0, 0, 0], ["K", "9e", 0.5, 0, 0], ["Ce", "3b", 0, 0, 0.5], ["Ho", "9d", 0.5, 0, 0.5], ["O", "6c", 0, 0, 0.2285], ["O", "18h", 0.1606, 0.8394, 0.1043]], "relaxed_in": "r²SCAN+U (U = 1 eV on Ce)", "starting_structure": "a calculated one from the Alexandria database"}, "values": {"electron_mass_mₑ": 0.74, "electron_masses_by_direction_mₑ": {"in the ab plane": 0.81, "along c": 0.64}, "electron_density_of_states_mass_mₑ": 0.47, "effective_density_of_conduction_states_at_300_K_per_cm3": 8e+18, "distance_to_the_next_conduction_band_of_its_spin_eV": 0.12, "distance_to_the_conduction_bottom_of_the_other_spin_eV": 0.1, "hole_mass_mₑ": "over 50", "hole_masses_by_direction_mₑ": {"in the ab plane": "over 50", "along c": "over 50"}, "hole_density_of_states_mass_mₑ": 13, "effective_density_of_valence_states_at_300_K_per_cm3": 1.2e+21, "distance_to_the_next_valence_band_of_its_spin_eV": "over 3", "distance_to_the_valence_top_of_the_other_spin_eV": "over 3"}, "ground_state": {"method": "r²SCAN+U", "program": "our DFT code", "energy_above_hull_meV_per_atom": 12, "magnetic_order_without_the_4f_moments_of_Ho": "ferromagnetic", "kind_of_order_is_decided_in_this_method": false}, "notes_on_the_results": {"notes": ["Holes: 180 mₑ in the ab plane and 81 along c, with a harmonic mean of 130. Their density-of-states mass, that of one band with both spins which would hold as many carriers as all their valleys do, is 13.2 mₑ. At the edge's own wavevector, the next band of its spin lies 3.21 eV lower. Among the states within 0.1 eV of the edge, that vertical distance is no smaller. The other spin's edge lies about 3.16 eV lower.", "The gap of these bands, 1.08 eV, is well under HSE06's, 2.55, so their edges may be other states than the real ones, or have other shapes.", "The conduction band may be cerium's 4f, which r²SCAN misplaces.", "The remaining notes are on the crystal's structure and ground state.", "The magnetic order is undecided, since the lowest states are too close to rank with confidence.", "The gap depends on the order: in r²SCAN+U and on the same k-points, another state, with opposed spins and no net moment, has a gap that is 0.07 eV wider."], "on_the_method": {"known_error": "We have no test on magnets or on bands as narrow as its holes', whose masses depend strongly on the functional and the U, and whose real carriers often hop as small polarons."}}, "run_times": {"this_property": ["Our DFT code, r²SCAN+U single point with band energies, 5 runs (16 atoms, 200 k-points, spin-polarised): from 15 s (bands at 54 k-points) to 81 s (bands at 320 k-points) on 16 vCPUs, summing to 3.1 min.", "BoltzTraP2, band interpolation and Boltzmann transport (16 atoms, 9 bands, 128 irreducible k-points): 4 s on 4 vCPUs (AMD EPYC).", "Together these used 50 vCPU-minutes."]}}